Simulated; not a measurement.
{"material": "Cs2In3", "space_group": "I4/mmm (139)", "method": "Plane-wave PAW DFT in our DFT code, on a perfect, fully ordered crystal, which may really be disordered, or stable only at another pressure or temperature. The main method, r²SCAN, relaxed it at 0 K within its space group, and searched its primitive cell for a lower electronic or magnetic state. Its Fermi surface is in r²SCAN, PBEsol, LAK (the meta-GGA of Lebeda, Aschebrock and Kümmel), HSE06 and r²SCAN with spin–orbit coupling, all from that structure and any moments, with no further search. Spin–orbit coupling is left out unless it's named. The interpolated bands were cut into sheets at a row of energies, for a thermal mean at 295 K, and Chambers's formula was summed over the electrons' semiclassical orbits on them, without magnetic breakdown. Except in any section on phonons, the scattering isn't calculated. Every state is assumed to have either the same mean free path λ or the same relaxation time, whose size then cancels from the weak-field Hall coefficient. In PBEsol the sheets are the program's coarser ones, since the run with the usual ones failed. The Hall tensors for assumed scattering in r²SCAN, PBEsol and r²SCAN with spin–orbit coupling, at 295 K, and any bands' parts of them, come instead from further runs, in which our own code summed the weak-field limit of Chambers's formula over the sheets' triangles, with no orbits. Those sheets were cut at the usual accuracy.", "definitions": "The Hall tensor R is that of E = (R B) × J, and is negative for electrons. Its mean is a third of its trace. The Hall density is 1/|eR|, from that mean, and counts the carriers only for a single round pocket. ρλ is the resistivity times an equal path, and its mean is that of the mean conductivity. The Hall mobility is the size of the mean R over the mean resistivity, so in an anisotropic metal it mixes directions. It's left out where the anisotropy is extreme, or puts it above the mobility for every choice of axes. The ballistic conductance is per area of the named plane. x lies along a, y in the plane of a and b, and z at right angles to both.", "tests": "Our tests, as shares of a Hall tensor's largest component (or of 0.5e-10 m³/C, if that is more), for assumed scattering: in the main method, finer meshes and sheets moved about 4,000 metals' tensors at 0 K by a median 0.3%, about one in 100 by over 10%, and the worst by 56%. Our own sum over the triangles stands in for the orbits where the usual sheets failed, where ρλ differs over tenfold between directions, or where the tensors at 0 and 295 K lie very far apart. In PBEsol, VASP with BoltzTraP2 repeated 131 cells of up to 8 atoms within a median 2.5% for equal paths and 5% for equal times, though a tenth were over about 20% off, and the worst 73%. The finer settings moved the mean transverse magnetoresistance at 100 T nm by a median 0.3% of itself and up to 20%, where it's over 0.001%. HSE06's k-mesh is twice as coarse as the others', and neither it nor the phonons' meshes were tested.", "lab_check": "Our Hall coefficients missed their lab check, which was fixed beforehand for equal paths. In 15 nonmagnetic compounds at room temperature, two of them silicides and none an aluminide, the main method's differed from the measured ones by a median 59%, with one sign wrong, and 5 of 14 elements' signs were wrong too. For equal times the compounds' differed by 57%, with no sign wrong. With the phonons' own scattering they differed by 39%, with no sign wrong, in the 14 that gave a value. Most of the measurements are of films or were read off figures, and three doubtful ones were left out. Other studies of three of our worst misses, which we looked for only afterwards, differ from those used by up to tenfold and lie nearer to ours, so these figures may overstate our errors up to twofold.", "doubts": ["Some of these results are doubtful; see the notes after them."], "with_the_phonons'_scattering": "Its phonons weren't calculated, so its stability is unchecked too.", "Hall_coefficient_at_295_K_for_assumed_scattering_1e-10_m3_C": {"r²SCAN": {"equal_mean_free_paths": {"field along a": 1170.0, "field along c": -1700.0, "mean": 216.0}, "equal_relaxation_times": {"field along a": 131.0, "field along c": -2340.0, "mean": -691.0}}, "PBEsol": {"equal_mean_free_paths": {"field along a": 26.5, "field along c": -47.9, "mean": 1.7}, "equal_relaxation_times": {"field along a": -34.8, "field along c": -183.0, "mean": -84.1}}, "r²SCAN with spin–orbit coupling": {"equal_mean_free_paths": {"field along a": 1110.0, "field along c": -2080.0, "mean": 44.9}, "equal_relaxation_times": {"field along a": 73.7, "field along c": -3100.0, "mean": -984.0}}}, "no_result": {"LAK": "It has a gap, or at least no Fermi surface that could be resolved at 0 K.", "HSE06": "It has a gap, or at least no Fermi surface that could be resolved at 0 K."}, "its_mean_for_equal_paths": {"sign": "All 3 methods with a value have it positive, though they share that assumption.", "range_across_methods_1e-10_m3_C": 214.0, "as_percent_of_their_mean_size": 240.0, "equal_times_give_the_opposite_sign_in": ["r²SCAN", "PBEsol", "r²SCAN with spin–orbit coupling"]}, "by_band_in_r²SCAN_for_equal_paths": {"about": "The bands near the Fermi level, upwards in energy, but for those with next to no part. Two that a screw axis sticks together on a face of the zone count as one.", "bands": [{"percent_of_the_conductivity": 35.9, "part_of_the_mean_Hall_coefficient_1e-10_m3_C": 1120.0}, {"percent_of_the_conductivity": 64.1, "part_of_the_mean_Hall_coefficient_1e-10_m3_C": -904.0}]}, "magnetoresistance": {"about": "The rise of the resistivity in a field, in % and to no finer than 0.001, for equal paths. It depends only on the field times the path. A mean is over fields and currents along x, y and z. These values have no lab check.", "transverse_mean": {"r²SCAN": {"100 T nm": 9.5, "1000 T nm": 380.0}, "PBEsol": {"100 T nm": 8.0, "1000 T nm": 270.0}, "r²SCAN with spin–orbit coupling": {"100 T nm": 8.7, "1000 T nm": 390.0}}, "longitudinal_mean": {"r²SCAN": {"100 T nm": 3.0, "1000 T nm": 17.0}, "PBEsol": {"100 T nm": 5.5, "1000 T nm": 62.0}, "r²SCAN with spin–orbit coupling": {"100 T nm": 1.8, "1000 T nm": 14.0}}, "in_r²SCAN_at_100_T_nm": {"field along x": {"current along x": 1.5, "current along y": 2.4, "current along z": 8.8}, "field along y": {"current along x": 2.4, "current along y": 1.5, "current along z": 8.8}, "field along z": {"current along x": 17.0, "current along y": 17.0, "current along z": 5.8}}}, "Fermi_surface": {"r²SCAN": {"rho_lambda_1e-16_ohm_m2": {"along a": 593.0, "along c": 4290.0, "mean": 832.0}, "mean_speed_1e5_m_s": 4.44, "ballistic_conductance_1e15_S_m2": {"(001)": 0.0029, "(100)": 0.0113, "(110)": 0.0107, "(101)": 0.0105, "(111)": 0.0103}}, "PBEsol": {"rho_lambda_1e-16_ohm_m2": {"along a": 164.0, "along c": 720.0, "mean": 221.0}, "mean_speed_1e5_m_s": 4.87, "ballistic_conductance_1e15_S_m2": {"(001)": 0.017, "(100)": 0.0424, "(110)": 0.0387, "(101)": 0.0395, "(111)": 0.0375}}, "r²SCAN with spin–orbit coupling": {"rho_lambda_1e-16_ohm_m2": {"along a": 724.0, "along c": 6090.0, "mean": 1030.0}, "mean_speed_1e5_m_s": 4.05, "ballistic_conductance_1e15_S_m2": {"(001)": 0.00225, "(100)": 0.00926, "(110)": 0.00871, "(101)": 0.0086, "(111)": 0.0084}}}, "at_0_K": {"Hall_coefficient_1e-10_m3_C": {"r²SCAN": {"equal_mean_free_paths": {"field along a": 2950.0, "field along c": -3240.0, "mean": 889.0}, "equal_relaxation_times": {"field along a": 461.0, "field along c": -5730.0, "mean": -1600.0}}, "PBEsol": {"equal_mean_free_paths": {"field along a": 33.9, "field along c": -12.9, "mean": 18.3}, "equal_relaxation_times": {"field along a": -26.0, "field along c": -193.0, "mean": -81.8}}, "LAK": "It has a gap, or at least no Fermi surface that could be resolved at 0 K.", "HSE06": "It has a gap, or at least no Fermi surface that could be resolved at 0 K.", "r²SCAN with spin–orbit coupling": {"equal_mean_free_paths": {"field along a": 10100.0, "field along c": -5800.0, "mean": 4810.0}, "equal_relaxation_times": {"field along a": -3760.0, "field along c": -24300.0, "mean": -10600.0}}}, "largest_change_of_a_component_with_finer_meshes_and_sheets_in_r²SCAN": {"equal_mean_free_paths": {"1e-10_m3_C": 130.0, "percent_of_the_largest_component": 4.1}, "equal_relaxation_times": {"1e-10_m3_C": 470.0, "percent_of_the_largest_component": 8.3}}}, "copper_calculated_likewise": {"Hall_coefficient_at_295_K_1e-10_m3_C": {"with_the_phonons'_scattering": {"r²SCAN": -0.399, "PBEsol": -0.389, "RPBE": -0.477}, "equal_mean_free_paths": {"r²SCAN": -0.357, "PBEsol": -0.358, "LAK": -0.35, "HSE06": -0.375}, "equal_relaxation_times": {"r²SCAN": -0.452, "PBEsol": -0.453, "LAK": -0.444, "HSE06": -0.472}}, "transverse_magnetoresistance_at_100_T_nm_percent": {"r²SCAN": 0.027, "PBEsol": 0.027, "LAK": 0.027, "HSE06": 0.028}}, "structure_in_r²SCAN": {"conventional_cell": {"lengths_A": [6.9729, 6.9729, 16.7617], "angles_deg": [90.0, 90.0, 90.0]}, "primitive_vectors_A": [[-3.4865, 3.4865, 8.3809], [3.4865, -3.4865, 8.3809], [3.4865, 3.4865, -8.3809]], "fractional_sites": [["Cs", 0.75, 0.25, 0.5], ["Cs", 0.25, 0.75, 0.5], ["Cs", 0.3881, 0.3881, 0.0], ["Cs", 0.6119, 0.6119, 0.0], ["In", 0.1391, 0.1391, 0.0], ["In", 0.8609, 0.8609, 0.0], ["In", 0.0, 0.2951, 0.2951], ["In", 0.0, 0.7049, 0.7049], ["In", 0.2951, 0.0, 0.2951], ["In", 0.7049, 0.0, 0.7049]]}, "notes_on_the_results": {"doubts": ["In r²SCAN, PBEsol and r²SCAN with spin–orbit coupling its Fermi surface is small, so a slight shift of its bands or slight doping could change these values greatly.", "It has a gap, or nearly one, in LAK and HSE06, so it may be no metal. A hybrid's coarse mesh can open a false gap.", "The mean Hall coefficient's sign depends on the scattering: r²SCAN's for equal paths is the opposite of that for equal times, and so may be wrong.", "At 0 K, finer settings move r²SCAN's Hall tensor for equal times by over 5% of its largest component.", "In r²SCAN its bands' parts of the mean Hall coefficient for equal paths nearly cancel, so unequal scattering could change even its sign.", "In r²SCAN its ρλ differs 7.2-fold between directions, so a polycrystal's Hall coefficient can lie far from this mean."]}, "run_times": ["r²SCAN relaxation of the crystal, with a search for lower electronic states, in our DFT code (10 atoms): 353 s on 32 vCPUs (AMD EPYC).", "r²SCAN Fermi sheets at 295 K, with their orbits in a magnetic field, in our DFT code (10 atoms): 206 s on 16 vCPUs (Intel Xeon).", "r²SCAN Fermi sheets at 0 K, with their orbits in a magnetic field, in our DFT code, 2 runs (10 atoms): 69 to 95 s each on 16 vCPUs (AMD EPYC, Intel Xeon).", "PBEsol Fermi sheets at 295 K, with their orbits in a magnetic field, in our DFT code, in which at least one calculation stopped for want of memory: 50 s on 16 vCPUs (AMD EPYC).", "PBEsol Fermi sheets at 295 K, with their orbits in a magnetic field, in our DFT code (10 atoms): 59 s on 16 vCPUs (Intel Xeon).", "PBEsol Fermi sheets at 0 K, with their orbits in a magnetic field, in our DFT code (10 atoms): 45 s on 16 vCPUs (AMD EPYC).", "LAK Fermi sheets at 295 K, with their orbits in a magnetic field, in our DFT code (10 atoms): 165 s on 16 vCPUs (Intel Xeon).", "LAK Fermi sheets at 0 K, with their orbits in a magnetic field, in our DFT code (10 atoms): 72 s on 16 vCPUs (AMD EPYC 9755).", "HSE06 Fermi sheets at 295 K, with their orbits in a magnetic field, in our DFT code (10 atoms): 95 s on 16 vCPUs (AMD EPYC).", "HSE06 Fermi sheets at 0 K, with their orbits in a magnetic field, in our DFT code (10 atoms): 62 s on 16 vCPUs (AMD EPYC).", "r²SCAN with spin–orbit coupling Fermi sheets at 295 K, with their orbits in a magnetic field, in our DFT code (10 atoms): 220 s on 16 vCPUs (Intel Xeon).", "r²SCAN with spin–orbit coupling Fermi sheets at 0 K, with their orbits in a magnetic field, in our DFT code (10 atoms): 176 s on 16 vCPUs (Intel Xeon).", "r²SCAN Fermi sheets at 295 K, for the sum over their triangles, in our DFT code (10 atoms): 164 s on 16 vCPUs (AMD EPYC).", "PBEsol Fermi sheets at 295 K, for the sum over their triangles, in our DFT code (10 atoms): 388 s on 16 vCPUs (AMD EPYC).", "r²SCAN with spin–orbit coupling Fermi sheets at 295 K, for the sum over their triangles, in our DFT code (10 atoms): 510 s on 16 vCPUs (Intel Xeon)."]}